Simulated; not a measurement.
{"formula": "Zr5NbZn4", "space_group": "P4/mmm", "property": "electric field gradients and quadrupole couplings", "method": {"name": "r²SCAN", "program": "dft", "known_error": "In our tests on 74 crystals, 83 quadrupole couplings of various elements lay typically 10% from the measured ones, and within 25% four times in five, though small ones can be far off."}, "notes": ["The gradients are for atoms at rest. Vzz is the tensor's principal value of largest size. A coupling is the size of eQVzz/h, for the isotope's tabulated quadrupole moment Q (Stone, IAEA, INDC(NDS)-0833, 2021). A site's number counts its element's sites in the structure's order."], "structure": {"cell": {"a": 3.37, "c": 16.598}, "sites": [["Zr", "1a", 0, 0, 0], ["Zr", "2g", 0, 0, 0.1976], ["Zr", "2g", 0, 0, 0.3968], ["Nb", "1d", 0.5, 0.5, 0.5], ["Zn", "2h", 0.5, 0.5, 0.0984], ["Zn", "2h", 0.5, 0.5, 0.2967]], "relaxed_in": "r²SCAN", "starting_structure": "a calculated one from the Alexandria database"}, "values": {"sites": {"Zr1": {"Vzz_1e21_V_per_m2": 0.12, "asymmetry": 0.0, "isotope": "91Zr", "quadrupole_coupling_size_MHz": 0.504, "highest_NQR_line_MHz": 0.151}, "Zr2": {"Vzz_1e21_V_per_m2": 1.36, "asymmetry": 0.0, "isotope": "91Zr", "quadrupole_coupling_size_MHz": 5.79, "highest_NQR_line_MHz": 1.74}, "Zr3": {"Vzz_1e21_V_per_m2": 0.92, "asymmetry": 0.0, "isotope": "91Zr", "quadrupole_coupling_size_MHz": 3.9, "highest_NQR_line_MHz": 1.17}, "Nb": {"Vzz_1e21_V_per_m2": 6.63, "asymmetry": 0.0, "Vzz_axis": "along c", "isotope": "93Nb", "quadrupole_coupling_size_MHz": 51.3, "highest_NQR_line_MHz": 8.55}, "Zn1": {"Vzz_1e21_V_per_m2": -0.44, "asymmetry": 0.0, "isotope": "67Zn", "quadrupole_coupling_size_MHz": 1.31, "highest_NQR_line_MHz": 0.393}, "Zn2": {"Vzz_1e21_V_per_m2": -0.34, "asymmetry": 0.0, "isotope": "67Zn", "quadrupole_coupling_size_MHz": 1.01, "highest_NQR_line_MHz": 0.302}}}, "ground_state": {"method": "r²SCAN", "program": "dft", "energy_above_hull_meV_per_atom": 29, "magnetic_order": "none"}, "notes_on_the_results": {"notes": ["By Löwdin's projections, Nb's d orbitals hold 4.52 electrons, and dxy + dx²−y² − (dxz + dyz)/2 − dz² is −0.06, with z along the axis of Vzz. These counts move charge from anions to cations, so they compare only between sites with like neighbours, and to about 0.03 electron. A positive imbalance makes Vzz more positive, but uneven p orbitals, which aren't counted, often outweigh it.", "At Zr1, Zr2, Zr3, Zn1 and Zn2, a coarser mesh of k-points may change the gradient by up to a quarter, or by 0.04 × 10²¹ V/m² where it is small."]}, "run_times": {"this_property": ["r²SCAN single point with electric field gradients (10 atoms, 2,166 k-points): 18 s on 16 vCPUs (AMD EPYC).", "r²SCAN single point with electric field gradients (10 atoms, 968 k-points): 39 s on 4 vCPUs (AMD EPYC).", "r²SCAN single point (10 atoms, 484 k-points): 26 s on 4 vCPUs (AMD EPYC).", "Together these used 9.1 vCPU-minutes."]}}